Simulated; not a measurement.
{"formula": "ZrNbAs", "space_group": "Pmmn", "property": "plasma frequency and Fermi velocity", "method": {"name": "r²SCAN", "program": "The DFT code and BoltzTraP2 26.3.1", "known_error": "In our tests on 28 metals, its plasma frequencies missed the measured ones by 13% in the median and were mostly too high, most of all in the magnets Fe and FeSn, at 1.7 and 2.6 times the measured."}, "notes": ["BoltzTraP2 interpolated the bands from 2100 irreducible k-points. The sums over the Fermi surface are at 300 K, without spin–orbit coupling. The plasma frequency is Drude's, unscreened. All electrons are taken to have one mean free path λ, which isn't calculated. Correlations that make electrons heavier are left out."], "caution": "The crystal's structure or ground state is in some doubt; see the notes after the results.", "values": {"plasma_frequency_eV": 3.78, "rms_fermi_velocity_1e5_m_per_s": 4.39, "resistivity_times_mean_free_path_1e-16_ohm_m2": 16.2, "lowest_plasma_frequency_eV": 3.29, "highest_plasma_frequency_eV": 4.07, "resistivity_times_mean_free_path_along_best_axis_1e-16_ohm_m2": 14.1, "resistivity_times_mean_free_path_along_worst_axis_1e-16_ohm_m2": 19.5}, "structure": {"origin_choice": 2, "cell": {"a": 3.658, "b": 4.058, "c": 7.428}, "sites": [["Zr", "2a", 0.25, 0.25, 0.142], ["Nb", "2b", 0.25, 0.75, 0.5061], ["As", "2a", 0.25, 0.25, 0.7679]], "relaxed_in": "r²SCAN", "starting_structure": "a calculated one from the Alexandria database"}, "ground_state": {"method": "r²SCAN", "program": "dft", "energy_above_hull_meV_per_atom": 61, "magnetic_order": "none"}, "notes_on_the_results": {"notes": ["The plasma frequency is 4.07 eV along a, 3.92 along b and 3.29 along c, with a root mean square of 3.78. On their own k-mesh, these sums have 0.52 states per eV and atom at the Fermi level.", "The resistivity times λ is 14.1 × 10⁻¹⁶ Ω m² along a, 15.8 along b and 19.5 along c, with a harmonic mean of 16.2.", "The remaining notes are on the crystal's structure and ground state.", "The crystal lies 61 meV per atom above another structure of this formula, one built by analogy with a form of ZrNbP, in space group Pnma."]}, "run_times": {"this_property": ["r²SCAN single point with band energies (6 atoms, 392 k-points, bands at 132 k-points): 21 s on 4 vCPUs (Intel Xeon).", "r²SCAN single point with band energies, 6 runs (6 atoms, 392 k-points): from 10 s (bands at 315 k-points) to 42 s (bands at 2,100 k-points) on 16 vCPUs (Intel Xeon), summing to 1.8 min.", "BoltzTraP2, band interpolation and Boltzmann transport, 4 runs (6 atoms): from 5 s (4 bands, 132 irreducible k-points) to 26 s (6 bands, 2,100 irreducible k-points) on 4 vCPUs (AMD EPYC), summing to 45 s.", "Together these used 33 vCPU-minutes."]}}